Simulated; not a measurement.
{"formula": "Sr6ScAl(BO3)6", "space_group": "R-3", "property": "point defect", "of": {"defect": "Be on B's site"}, "method": {"name": "HSE06 supercell at one k-point, with the atoms held where r²SCAN left them after a search in PBEsol, and corrected for its size", "program": "VASP 6.6.1, with our DFT code for the band gap and the permittivities, and pydefect 0.10.1 for the correction"}, "notes": ["Charges from +1 to −1 were calculated, in a supercell of 128 atoms whose images lie 12.0 Å apart. There, at one mean-value k-point, away from Γ, VASP relaxed nine defect structures with PBEsol, and then, with r²SCAN, the best at each charge that the defect held. A relaxation stops, often at its first step in the second functional, once it is predicted to gain under 4 meV more in the first or 8 meV in the second, and that gain is counted. One that runs out of steps may have up to 50 meV left. The size correction (after Kumagai and Oba) uses a static permittivity of 9.9 to 10.5 by axis.", "This Be has no valence electron left to give once the defect's charge is −1, so at +1 the further holes are on the host's atoms. Only the nearest neighbours are listed, so longer bonds may be left out.", "The remaining notes are on the crystal's structure and ground state.", "The gap in r²SCAN is typically 20 to 30% too narrow, by our tests."], "caution": "Some of these results are doubtful; see the notes after them.", "structure": {"cell": {"a": 12.04, "c": 9.002}, "sites": [["Sr", "18f", 0.0401, 0.4727, 0.305], ["Sc", "3a", 0, 0, 0], ["Al", "3b", 0, 0, 0.5], ["B", "18f", 0.056, 0.1864, 0.2388], ["O", "18f", 0.0108, 0.2643, 0.1914], ["O", "18f", 0.0279, 0.8754, 0.1428], ["O", "18f", 0.0439, 0.1501, 0.3862]], "relaxed_in": "r²SCAN", "starting_structure": "a calculated one from the Materials Cloud three-dimensional crystals database, as copied in the data set Massive Atomic Diversity"}, "values": {"host_band_gap_eV": 6.89, "stable_charges": [1, -1], "transition_levels": [{"charges": "+1/-1", "above_valence_band_eV": 1.39, "below_conduction_band_eV": 5.5}]}, "ground_state": {"method": "r²SCAN", "program": "our DFT code", "energy_above_hull_meV_per_atom": 0, "magnetic_order": "none"}, "notes_on_the_results": {"notes": ["VASP then ran HSE06 on three of the defect's structures and on the perfect cell, with the atoms held. Those are the states that were stable in r²SCAN or might become so, and the hybrid hasn't tested any other charge. The valence-band top is the perfect cell's highest level, moved by r²SCAN's step from its k-point to the true top, and the gap of 6.9 eV is HSE06's by our DFT code.", "As the Fermi level rises through the gap, the defect's charge goes from +1 to −1. (+1/−1) lies 1.39 eV above the valence-band top and 5.50 eV below the conduction-band bottom. It takes more than one electron at once (negative U), and there the charge 0 lies 0.22 eV higher.", "Counting from the valence-band top, the study from r²SCAN's energies, in the same gap, has (+1/0) at 1.25 eV; (0/−1) at 1.35 eV.", "At a charge of −1, it has 3 O at 1.52 to 1.56 Å, where B had 3 O at 1.38 Å. At a charge of +1, it has 4 O at 1.51 to 1.66 Å, where B had 3 O at 1.38 Å, and lies 0.7 Å off the site, and two O have formed a bond of 1.55 Å.", "At a charge of 0, HSE06 leaves a force of 0.8 eV/Å, net of any in the perfect cell, on an atom of a localised state that misses being stable by 0.22 eV, so that state might gain up to some tenths of an eV by relaxing.", "HSE06 often makes so wide a gap too narrow, by a few tenths of an eV or, in the widest, by over 2 eV, so levels may lie further from one edge or both than is given, and one just inside the true gap may be missed."], "on_the_method": {"known_error": "Only two deep acceptors' levels were checked, which were 0.06 and 0.13 eV deeper than measured."}}, "run_times": {"this_property": ["Our DFT code, r²SCAN single point (32 atoms, 3×3×3 k-mesh): 7 s on 4 vCPUs (Intel Xeon 6975P-C).", "Our DFT code, HSE06 single point with band energies (32 atoms, 3×3×3 k-mesh, bands at 4 k-points): 2.0 min on 16 vCPUs (AMD EPYC).", "Our DFT code, r²SCAN single point with band energies (32 atoms, 4×4×4 k-mesh, bands at 4 k-points): 4 s on 16 vCPUs (AMD EPYC).", "Our DFT code, r²SCAN DFPT Γ-point phonons, permittivity and Born charges with their ground state (32 atoms, 3×3×3 k-mesh, further k-points of its own for the field's response): 55 s on 16 vCPUs (AMD EPYC).", "pydefect, finite-size charge corrections, 10 runs: 2 to 3 s each on 4 vCPUs (AMD EPYC), summing to 26 s.", "Its runs, timed or not, include those on the perfect crystal, and the semilocal search for the defect's structures."]}}